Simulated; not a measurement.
{"formula": "Cs3Ni2Cl8", "space_group": "C2", "property": "magnetic ground state among collinear orders", "method": {"name": "r²SCAN+U+rVV10 (U = 2.4 eV on Ni)", "program": "dft", "known_error": "On oxides and halides with a U in our tests, it told rightly whether a magnet has a net moment or is an antiferromagnet in 158 of 184, missed measured ordered moments by 0.3 μB on average, and gave an order to 10 of 11 that really have none. Its competing phases and elements may have used any of our builds. Put on one zero, their energies agreed within 0.13 meV per atom in nine of ten, but about one magnetic run in fifty ended in another state."}, "notes": ["The moments are spins alone, and a site's is that within a sphere whose radius is about 0.4 of its atom's shortest bond.", "A label such as Cl3 counts that element's sites, in the structure's order.", "With a U, an order of the d orbitals can distort a crystal far more than it really does."], "caution": "Some of these results are doubtful; see the notes after them.", "structure": {"cell": {"a": 12.178, "b": 7.187, "c": 10.143, "beta": 114.17}, "sites": [["Cs", "2a", 0, 0, 0], ["Cs", "4c", 0.2067, 0.0359, 0.6285], ["Ni", "4c", 0.0929, 0.5355, 0.7716], ["Cl", "4c", 0.0217, 0.2836, 0.2939], ["Cl", "4c", 0.0222, 0.7827, 0.3187], ["Cl", "4c", 0.1859, 0.5912, 0.0055], ["Cl", "4c", 0.2304, 0.5369, 0.6823]], "relaxed_in": "r²SCAN+U+rVV10 (U = 2.4 eV on Ni)", "starting_structure": "a calculated one from the Alexandria database"}, "values": {"magnetic_order": "antiferromagnetic", "kind_of_order_is_decided_in_this_method": false, "net_moment_μB_per_formula_unit": 0.0, "site_moments_μB": {"Ni": [1.75, -1.75], "Cl3": [0.11, -0.11], "Cl1": [0.13, -0.13], "Cl2": [0.11, -0.11], "Cl4": [0.13, -0.13]}, "list_of_orders": [{"order": "the ground state's order (spins opposed in all of the Ni–Ni pairs at 5.03 Å, none at 5.87 Å and none at 5.93 Å)", "energy_meV_per_magnetic_atom": -0.5}, {"order": "parallel spins", "energy_meV_per_magnetic_atom": 0}, {"order": "spins opposed in all of the Ni–Ni pairs at 5.03 Å, all at 5.87 Å and all at 5.93 Å", "energy_meV_per_magnetic_atom": 0.4}, {"order": "spins opposed in none of the Ni–Ni pairs at 5.03 Å, all at 5.87 Å and all at 5.93 Å", "energy_meV_per_magnetic_atom": 0.5}]}, "ground_state": {"method": "r²SCAN+U+rVV10", "program": "dft", "energy_above_hull_meV_per_atom": 131}, "notes_on_the_results": {"notes": ["By their coarse meshes of k-points, the list's energies can be several meV off.", "The crystal's relaxation began in space group R-3m with 13 atoms in the primitive cell, and didn't keep that symmetry.", "The magnetic order is undecided, since the lowest states are too close to rank with confidence. One of them has a net moment of 5.0 μB per formula unit, and the values are for another. Spins are opposed in all of the Ni–Ni pairs at 5.03 Å and in none at 5.87 Å. The spins form (001) layers 4.2 to 5.0 Å apart, two up and two down.", "This is the lowest state found from 11 collinear starts. The list's distances and energies, per Ni, are from rougher runs with fewer k-points, on the structure relaxed from parallel spins. With the full k-points, and relaxed only where that promised a gain, this state lies 0.4 meV per Ni below parallel spins. Relaxing this order promised next to no gain, so its structure is the one to which the parallel start relaxed. The list leaves out further states, from +13.9 up.", "The electrons with a U may settle in several states, and this is the lowest that a search found in this cell. The orbitals with a U have less symmetry than the starting structure, and the atoms were free to follow. A run that starts from free atoms' orbitals, with high parallel spins, ends instead in another metallic state. That lies 35 meV per atom above the lowest state that a search of the orbitals finds, with both on a starting guess that a learned potential had relaxed and DFT hadn't.", "The ground state's Fermi level lies about 0.2 eV below a gap of about 1.8 eV, with 2 holes between them for every 26 atoms.", "The crystal comes out as a metal with its U, which suits insulators: a U favours moments, and an order of charges or orbitals that would open a gap can be missed."]}}